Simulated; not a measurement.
{"formula": "TlErMgBr6", "space_group": "P-31c", "property": "effective masses", "method": {"name": "r²SCAN+rVV10 without spin–orbit coupling or phonons, as the bare bands' conductivity masses, averaged over each edge's carriers at 300 K", "program": "Our DFT code and BoltzTraP2 26.3.1", "known_error": "Without spin–orbit coupling, masses in compounds of Tl, Pb, Bi, Po or At can be far off, and in our tests on two lead chalcogenides were about four times the measured ones or more."}, "notes": ["A carrier's mass is the harmonic mean over directions.", "The distance to the next band is the least at one k-point, among the states within 0.1 eV of the edge.", "Spin–orbit coupling on its heavy atoms can change the masses markedly.", "Real 4f levels, which are left out, can lie within the gap, and then take the place of a band edge.", "The remaining notes are on the crystal's structure and ground state.", "Er is calculated as trivalent, with its 4f electrons held in the core, so their moment and levels are left out. Its PAW file is pslibrary's, regenerated with an added f projector that was set by agreement with VASP.", "The gap in r²SCAN+rVV10 is usually too narrow, but the 4f levels that are left out, above all Pr's and Tb's, can really lie inside a wide gap, and make the real one narrower still.", "With spin–orbit coupling a gap in r²SCAN+rVV10 is usually too narrow, so it needn't be nearer the real one than the gap without.", "The ground state's values with spin–orbit coupling are our DFT code's without it, plus the changes that VASP finds in r²SCAN, since our DFT code can't add it with our PAW files that hold 4f electrons in the core."], "caution": "The crystal's structure or ground state is in some doubt; see the notes after the results.", "values": {"electron_mass_mₑ": 0.9, "electron_masses_by_direction_mₑ": {"in the ab plane": 0.74, "along c": 1.6}, "electron_density_of_states_mass_mₑ": 0.94, "effective_density_of_conduction_states_at_300_K_per_cm3": 2.3e+19, "conduction_bottom_at": "Γ", "distance_to_the_next_conduction_band_eV": 0.07, "hole_mass_mₑ": 0.87, "hole_masses_by_direction_mₑ": {"in the ab plane": 1.1, "along c": 0.64}, "hole_density_of_states_mass_mₑ": 0.85, "effective_density_of_valence_states_at_300_K_per_cm3": 2e+19, "valence_top_at": "Γ", "distance_to_the_next_valence_band_eV": 0.47}, "structure": {"cell": {"a": 7.044, "c": 13.965}, "sites": [["Tl", "2b", 0, 0, 0], ["Er", "2c", "1/3", "2/3", 0.25], ["Mg", "2d", "2/3", "1/3", 0.25], ["Br", "12i", 0.0092, 0.3784, 0.6373]], "relaxed_in": "r²SCAN+rVV10", "starting_structure": "a calculated one from the Alexandria database"}, "ground_state": {"method": "r²SCAN+rVV10", "program": "our DFT code", "energy_above_hull_meV_per_atom": 25, "magnetic_order_without_4f_moments": "none"}, "notes_on_the_results": {"notes": ["The remaining notes are on the crystal's structure and ground state.", "The ground state's band edges weren't searched for again with spin–orbit coupling, so its gap with that may be too wide."]}, "run_times": {"this_property": ["Our DFT code, r²SCAN+rVV10 single point with band energies, 6 runs (18 atoms, 32 k-points): from 10 s (bands at 17 k-points) to 43 s (bands at 320 k-points) on 16 vCPUs (Intel Xeon), summing to 2.4 min.", "BoltzTraP2, band interpolation and Boltzmann transport (18 atoms, 8 bands, 296 irreducible k-points): 11 s on 4 vCPUs (AMD EPYC).", "Together these used 38 vCPU-minutes."]}}